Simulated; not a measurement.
{"formula": "TaMoS4", "space_group": "Pm", "property": "refractive index and optical absorption", "method": {"name": "r²SCAN+rVV10 by independent particles, moved to HSE06's gap, without excitons, local fields, phonons or spin–orbit coupling", "program": "dft", "known_error": "In our test on PbTe, whose gap spin–orbit coupling nearly closes, this method falsely made it a solar cell of 28% efficiency."}, "notes": ["Spin–orbit coupling, which is left out, may change the gap and this spectrum.", "The onsets share the error of HSE06's gap. We have no test on such magnets, and in our tests on 44 magnetic insulators of 3d metals HSE06 missed the measured gap by 0.7 eV on average.", "The remaining notes are on the crystal's structure and ground state.", "The ground state's two gaps alone don't show whether spin–orbit coupling has inverted the bands.", "r²SCAN+rVV10 can choose the wrong magnetic order, or give one to a crystal that really has none."], "caution": "Some of these results are doubtful; see the notes after them.", "structure": {"cell": {"a": 5.655, "b": 3.263, "c": 6.372, "beta": 107.36}, "sites": [["Ta", "1a", 0, 0, 0], ["Mo", "1b", 0.4906, 0.5, 0.9996], ["S", "1a", 0.5739, 0, 0.7491], ["S", "1a", 0.7422, 0, 0.25], ["S", "1b", 0.0772, 0.5, 0.7425], ["S", "1b", 0.2501, 0.5, 0.2564]], "relaxed_in": "r²SCAN+rVV10", "starting_structure": "a calculated one from the Materials Project"}, "values": {"refractive_index_at_long_wavelengths": 4.93, "electronic_permittivity": 24.3, "refractive_index_at_589_nm": 2.99, "refractive_index_at_589_nm_by_polarisation": {"perpendicular to the ab plane": 2.51, "along a": 3.05, "along b": 3.36}, "birefringence_at_long_wavelengths": 2.093, "birefringence_at_589_nm": 0.856, "abbe_number": null, "onset_of_direct_absorption_at_1_per_μm_eV": 0.74, "onset_above_band_gap_eV": 0.15, "onset_of_direct_absorption_at_10_per_μm_eV": 0.74, "direct_absorption_at_589_nm_per_μm": 1.3, "efficiency_of_an_ideal_solar_cell_0.5_μm_thick_by_direct_absorption_percent": 16.5}, "ground_state": {"method": "r²SCAN+rVV10", "program": "dft", "energy_above_hull_meV_per_atom": 8, "magnetic_order": "antiferromagnetic"}, "notes_on_the_results": {"notes": ["Spin–orbit coupling takes much of r²SCAN+rVV10's gap, so this spectrum, which lacks it, may be far from the real one.", "Every transition is moved up by 0.42 eV, which makes the least direct gap 0.74 eV, as in HSE06. The band gap in HSE06 is 0.60 eV, and without phonons nothing is absorbed between the two.", "The transition across r²SCAN+rVV10's least direct gap is weak: its Kane energy 2|p|²/m is 0.27 eV, as a mean over polarisations. No transition at that point up to 3.0 eV higher has a mean Kane energy of 1 eV. But absorption is strong just above that gap, so the transition across the least direct gap doesn't describe the edge.", "Up to 8 eV, the mean ε₂, smoothed by 0.1 eV, has peaks of 42 at 0.8 eV, 10 at 3.1 eV, 12 at 4.5 eV and 12 at 6.4 eV.", "Light of 589 nm lies above the direct gap, so the index there is the real part of a complex one, which we haven't tested and which can change fast with the wavelength. The mean index rises by 1.2095 from 656 to 486 nm, for an Abbe number of 1.7, which doesn't count, since the crystal absorbs at or near those wavelengths.", "Sunlight (AM1.5G) offers 62.5 mA/cm² above the band gap of 0.60 eV, of which a film 500 nm thick on a mirror, with no reflection at its front, absorbs 55.3 by direct transitions. With only the radiative loss of a perfect absorber with that gap, a film's efficiency would be 16.5%. That is as uncertain as the absorption near the edge.", "The shift exceeds the gap that it corrects, so the strength of the absorption near the edge is uncertain. Where that absorption is strong, the index is uncertain too, even at long wavelengths. In a magnet one shift for all transitions is crude, and those within an ion's own shell, which colour many such crystals, are missing. Local fields would lower the index and the absorption most for light polarised perpendicular to its layers. In our tests on four layered semiconductors, that index less the one within the layers was 0.2 to 0.6 too high, so a large birefringence may be half the real one, and a small one many times too small or of the wrong sign.", "HSE06 can hold up moments and open a false gap in a compound of a 4d or 5d metal that is really a metal, as many ruthenates and molybdates are.", "The remaining notes are on the crystal's structure and ground state.", "In r²SCAN+rVV10, a gap as narrow as this crystal's is often half the real one, or less."]}, "run_times": {"this_property": ["HSE06 single point with band energies, 4 runs (12 atoms, 36 k-points, spin-polarised): from 64 s (bands at 7 k-points) to 98 s (bands at 17 k-points) on 16 vCPUs (AMD EPYC), summing to 5.7 min.", "PBEsol+U single point, 2 runs (12 atoms, 16 k-points, spin-polarised): 10 to 11 s each on 4 vCPUs (AMD EPYC).", "PBEsol+U search for the lowest filling of the orbitals (12 atoms, 16 k-points, spin-polarised, light settings): 19 s on 4 vCPUs (AMD EPYC).", "HSE06 single point with band energies (12 atoms, 36 k-points, bands at 7 k-points, spin-polarised): 4.0 min on 16 vCPUs (AMD EPYC).", "r²SCAN+rVV10 single point with independent-particle optics, 2 runs (12 atoms, 400 k-points, spin-polarised): 69 s (1 k-point for the optics, 35 empty bands) and 15 min (65 empty bands, k·p interpolation between the k-points) on 16 vCPUs (AMD EPYC).", "Together these used 6.8 vCPU-hours."]}}